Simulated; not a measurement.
{"material": "amorphous Al₇₂B₂₈ oxynitride with 36% N", "nominal_atomic_percent": {"Al": 31.7, "B": 12.33, "N": 20.15, "O": 35.82}, "how_its_cells_were_made": "The learned potential PET-MAD-S 1.6 cooled 6 melts of about 100 atoms (starting temperature 3200 to 3900 K) at 89 to 110 K/ps, with its pressure corrected to DFT's, to 45% of their starting temperature, and then to 300 K in a few ps. VASP, in r²SCAN+rVV10 without spin, then relaxed each glass's atoms and volume at 0 K. Springs kept the hot anions from pairing. So fast a quench leaves more disorder than a real glass has, and the composition may really crystallise or unmix.", "cell": "Number 4 of 6. One cell's values scatter about the glass's.", "atoms_in_the_cell": {"Al": 32, "B": 12, "N": 20, "O": 36}, "structure": {"method": "A learned potential's quench, last relaxed in r²SCAN+rVV10 by our DFT code.", "cubic_cell_side_angstrom": 10.139, "positions_angstrom": {"Al": [[8.07, 6.37, 4.79], [5.03, 5.43, 4.34], [0.21, 4.39, 3.01], [7.09, 4.06, 0.46], [2.57, 3.98, 8.82], [9.9, 4.66, 9.73], [2.36, 8.2, 8.0], [7.18, 9.4, 7.91], [8.76, 9.59, 5.28], [8.1, 7.06, 0.38], [7.6, 9.43, 1.96], [8.75, 7.24, 7.93], [3.33, 0.65, 9.49], [5.68, 2.85, 2.44], [0.36, 2.26, 5.35], [4.42, 9.65, 6.44], [8.41, 1.75, 0.16], [9.6, 1.1, 3.14], [5.62, 7.4, 8.5], [0.8, 7.56, 0.06], [3.94, 1.63, 4.91], [0.29, 2.37, 7.88], [2.57, 6.37, 3.77], [5.25, 2.33, 7.93], [2.31, 9.37, 3.48], [7.82, 1.89, 7.29], [6.55, 0.63, 4.48], [9.95, 7.45, 3.07], [0.14, 9.82, 7.74], [0.25, 5.1, 6.78], [5.52, 8.07, 3.55], [7.06, 4.89, 6.87]], "B": [[2.47, 4.1, 5.14], [3.29, 6.19, 9.98], [1.87, 0.13, 6.1], [6.66, 5.63, 2.45], [4.72, 9.53, 1.51], [1.26, 7.78, 5.7], [0.97, 0.78, 1.26], [1.83, 4.77, 1.43], [3.4, 5.84, 6.66], [6.2, 0.43, 9.89], [5.36, 5.23, 9.22], [4.44, 3.03, 0.06]], "N": [[8.79, 8.97, 7.09], [6.52, 1.03, 8.59], [1.26, 1.23, 6.87], [8.66, 5.78, 6.64], [7.97, 0.26, 3.41], [1.48, 7.79, 4.25], [3.31, 5.29, 5.25], [0.79, 4.04, 8.33], [4.66, 6.38, 9.71], [1.38, 8.96, 6.52], [9.59, 6.47, 9.49], [1.95, 4.99, 2.81], [5.51, 3.88, 9.64], [5.84, 4.57, 2.96], [3.68, 2.43, 9.04], [4.9, 0.05, 0.25], [2.66, 4.96, 0.28], [2.94, 0.08, 5.08], [7.35, 5.65, 1.21], [7.31, 7.92, 9.09]], "O": [[8.5, 3.51, 9.64], [9.78, 1.31, 1.25], [6.62, 3.2, 7.07], [1.12, 4.05, 5.56], [8.86, 7.98, 4.51], [5.37, 1.78, 3.84], [0.45, 4.23, 1.18], [9.23, 2.76, 6.56], [3.63, 9.38, 2.3], [1.01, 7.53, 1.76], [7.17, 2.58, 1.43], [9.98, 2.78, 3.66], [6.38, 5.66, 5.46], [1.12, 0.28, 2.56], [9.25, 1.24, 8.64], [10.08, 0.58, 4.81], [0.83, 8.91, 9.06], [7.41, 0.23, 0.48], [4.75, 1.36, 6.46], [5.68, 8.7, 7.28], [2.87, 2.91, 4.66], [1.83, 0.84, 0.27], [5.54, 9.31, 4.79], [3.41, 4.84, 7.58], [2.44, 7.21, 9.52], [4.24, 6.93, 3.61], [7.48, 0.7, 5.99], [3.4, 9.67, 8.07], [4.35, 2.6, 1.32], [6.81, 6.81, 3.36], [5.89, 8.9, 2.04], [3.6, 7.16, 7.0], [8.69, 8.12, 1.71], [1.06, 6.65, 6.5], [6.17, 5.66, 8.15], [9.35, 5.73, 3.6]]}}, "density": {"method": "The volume that VASP's r²SCAN+rVV10 gave after the learned potential's quench.", "known_error": "It was 4% from the measured density (root mean square) in 45 oxide glasses and dense films.", "g_per_cm3": 2.95}, "thermal_conductivity": {"method": "Calculated by the harmonic theory of Allen and Feldman, in r²SCAN+rVV10 without spin, by our plane-wave PAW DFT code. That relaxed the cell's atoms again at its volume, to 0.003 eV/Å, and found its force constants by perturbation theory, at 500 eV and Γ. They were interpolated to 4×4×4 wavevectors, with the long-ranged forces of the Born charges. A mode's diffusivity sums its couplings to the others by the heat flux, and we gave that sum's delta function a Gaussian's standard deviation of 1.7 meV, which is four spacings of the lower half of the modes. The modes have Bose–Einstein statistics, and the structure is frozen at every temperature. Anharmonicity, the long free paths of sound waves, any electrons' heat and a film's interfaces are left out.", "known_error": "It usually reads low, and it failed its check on films. For about 55 bulk oxide glasses at room temperature, it gave a median 0.8 of the measured value, and 0.65 to 1.1 for eight in ten. About a quarter of those were measured as diffusivities, which we multiplied by our own heat capacities. For 19 oxide and nitride films the median was 0.8 too, but that range was 0.5 to 1.6, and it predicted the changes between one laboratory's films no better than assuming none. In–Zn and In–Ga–Zn oxides read 0.45 to 0.75, and no oxide of Hf or Zr could be checked. Other temperatures are nearly unchecked, and the cold values can be much lower still, as Si₃N₄'s was at 100 K.", "cautions": ["Some of these results are doubtful; see the notes after them."], "at_300_k_w_per_m_k": 1.37, "along_x_y_and_z_at_300_k_w_per_m_k": [1.32, 1.39, 1.4], "by_temperature_w_per_m_k": {"100 K": 0.527, "150 K": 0.835, "200 K": 1.07, "250 K": 1.24, "300 K": 1.37, "400 K": 1.53, "500 K": 1.63, "600 K": 1.69}, "notes_on_the_results": {"cautions": ["In this cell, halving or doubling the Gaussian changes the value at 100 K by 11%."]}}, "dielectric_response": {"method": "Perturbation theory in r²SCAN+rVV10 by our DFT code, on a shifted 2×2×2 mesh, with the ions' part from the harmonic modes at Γ. One soft mode can dominate that part in a cell.", "known_error": "These weren't themselves checked against measurements. In 356 oxide cells both constants were a median 2% above those of a method in VASP, whose static constant erred by about 25% against measured oxides. That one was 1.6 to 1.8 times too high for five of nine films with much La or Zr, and only 0.4 to 0.6 of the four highest measured constants, those of Nb₂O₅, SrTa₂O₆, LaLuO₃ and a bismuth borate.", "electronic_dielectric_constant": 3.24, "static_dielectric_constant": 8.49, "mean_born_charges_e": {"Al": 2.75, "B": 2.14, "N": -2.2, "O": -1.93}}, "run_times": ["r²SCAN+rVV10 relaxation, perturbation theory with a field and Allen–Feldman sums in our DFT code (100 atoms): 353 s on 16 vCPUs (AMD EPYC)."]}